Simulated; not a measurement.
{"formula": "Ba2Eu3Cu2Mn2O12", "space_group": "I4/mmm", "property": "magnetic ground state among collinear orders", "method": {"name": "r²SCAN+U (U = 3 eV on Cu and 1.7 eV on Mn)", "program": "dft", "known_error": "On oxides and halides with a U in our tests, it told rightly whether a magnet has a net moment or is an antiferromagnet in 158 of 184, missed measured ordered moments by 0.3 μB on average, and gave an order to 10 of 11 that really have none. Its competing phases and elements may have used one too. Put on one zero, their energies agreed within 0.13 meV per atom in nine of ten, but about one magnetic run in fifty ended in another state."}, "notes": ["The moments are spins alone, and a site's is that within a sphere whose radius is about 0.4 of its atom's shortest bond.", "A label such as Eu1 counts that element's sites, in the structure's order.", "r²SCAN can make the volume of a compound of divalent Eu 5% too small. It also binds trivalent Eu too weakly, by about 0.6 eV for each Eu atom beyond its usual error, in our test against measurement."], "caution": "Some of these results are doubtful; see the notes after them.", "structure": {"cell": {"a": 3.866, "c": 35.562}, "sites": [["Ba", "4e", 0, 0, 0.1036], ["Eu", "2a", 0, 0, 0], ["Eu", "4e", 0, 0, 0.2121], ["Cu", "4e", 0, 0, 0.4522], ["Mn", "4e", 0, 0, 0.3343], ["O", "4e", 0, 0, 0.2772], ["O", "4e", 0, 0, 0.3855], ["O", "8g", 0, 0.5, 0.0417], ["O", "8g", 0, 0.5, 0.17]], "relaxed_in": "r²SCAN+U (U = 3 eV on Cu and 1.7 eV on Mn)", "starting_structure": "a measured one from the Crystallography Open Database"}, "values": {"magnetic_order": "antiferromagnetic", "kind_of_order_is_decided_in_this_method": true, "net_moment_μB_per_formula_unit": 0.0, "site_moments_μB": {"Eu1": [6.02, -6.02], "Eu2": [6.15, -6.15], "Cu": [0.63, -0.63], "Mn": [2.72, -2.72], "O3": [0.13, -0.13, 0.05, -0.05]}, "list_of_orders": [{"order": "the ground state's order (spins opposed in all of the Cu–Cu pairs at 3.42 Å, half at 3.87 Å, half of the Mn–Mn pairs at 3.87 Å, all of the Cu–Mn pairs at 4.18 Å and all of the Eu2–Mn pairs at 4.35 Å)", "energy_meV_per_magnetic_atom": -12.2}, {"order": "spins opposed in none of the Cu–Cu pairs at 3.42 Å, half at 3.87 Å, half of the Mn–Mn pairs at 3.87 Å, all of the Cu–Mn pairs at 4.18 Å and all of the Eu2–Mn pairs at 4.35 Å", "energy_meV_per_magnetic_atom": -12.0}, {"order": "spins opposed in all of the Cu–Cu pairs at 3.42 Å, half at 3.87 Å, half of the Mn–Mn pairs at 3.87 Å, all of the Cu–Mn pairs at 4.18 Å and none of the Eu2–Mn pairs at 4.35 Å", "energy_meV_per_magnetic_atom": -11.4}, {"order": "Cu and Mn opposed to Eu (spins opposed in none of the Cu–Cu pairs at 3.42 Å, none at 3.87 Å, none of the Mn–Mn pairs at 3.87 Å, none of the Cu–Mn pairs at 4.18 Å and all of the Eu2–Mn pairs at 4.35 Å)", "energy_meV_per_magnetic_atom": -6.2}, {"order": "Cu opposed to Eu and Mn (spins opposed in none of the Cu–Cu pairs at 3.42 Å, none at 3.87 Å, none of the Mn–Mn pairs at 3.87 Å, all of the Cu–Mn pairs at 4.18 Å and none of the Eu2–Mn pairs at 4.35 Å)", "energy_meV_per_magnetic_atom": -6.1}, {"order": "spins opposed in all of the Cu–Cu pairs at 3.42 Å, all at 3.87 Å, all of the Mn–Mn pairs at 3.87 Å, all of the Cu–Mn pairs at 4.18 Å and all of the Eu2–Mn pairs at 4.35 Å", "energy_meV_per_magnetic_atom": -4.5}, {"order": "Eu and Cu opposed to Mn (spins opposed in none of the Cu–Cu pairs at 3.42 Å, none at 3.87 Å, none of the Mn–Mn pairs at 3.87 Å, all of the Cu–Mn pairs at 4.18 Å and all of the Eu2–Mn pairs at 4.35 Å)", "energy_meV_per_magnetic_atom": -3.7}, {"order": "parallel spins (0.5 μB on Cu)", "energy_meV_per_magnetic_atom": 0}]}, "ground_state": {"method": "r²SCAN+U", "program": "dft", "energy_above_hull_meV_per_atom": 10}, "notes_on_the_results": {"notes": ["By their coarse meshes of k-points, the list's energies can be several meV off.", "Its Eu has a moment of about 6 μB, which marks it as trivalent, or nearly so. The real trivalent ion has no moment in its ground state, since its orbital moment, which is left out here, cancels its spin. r²SCAN+U also puts its one empty majority-spin 4f level at or just above the Fermi level, which closes any real gap or makes it far too narrow.", "Cu and Mn spins are opposed in all of the Cu–Cu pairs at 3.40 Å and in half at 3.87 Å. Eu spins are opposed in half of the Eu2–Eu2 pairs at 3.84 Å and in half of the Eu1–Eu1 pairs at 3.87 Å. The pairs of Cu and Mn spins that O bridges at over 140° are Cu–O–Cu at 3.87 Å (167°), half opposed; Mn–O–Mn at 3.87 Å (171°), half opposed; and Cu–O–Mn at 4.19 Å (180°), all opposed.", "This is the lowest state found from 61 collinear starts. The list's distances and energies, per Eu or Cu or Mn atom, are from rougher runs with fewer k-points, on the structure relaxed from parallel spins. With the two compared states relaxed and with the full k-points, this state lies 16.6 meV per Eu or Cu or Mn atom below parallel spins. The list leaves out further states, from −11.2 up.", "In its magnetic order, a distortion strains the crystal by up to 0.3% and shifts atoms by up to 0.02 Å, which is averaged out in the structure that is given. Before that averaging, Eu1 has 8 O (4 at 2.42 and 4 at 2.45 Å).", "The electrons with a U may settle in several states, and this is the lowest that a search found in this cell.", "r²SCAN puts europium's filled 4f states too high, which often closes a gap. In that functional the crystal's electrons nearly fill whole bands, so the real one may well be a semiconductor."]}}